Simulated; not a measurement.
{"formula": "LaZnSn", "space_group": "P-6m2", "property": "optical response and colour of a metal", "method": {"name": "r²SCAN", "program": "dft", "known_error": "In our tests on 21 metals, its reflectance near 633 nm missed the measured one by 4 percentage points in the median, but by 19 to 28 in copper, TiN and AuAl₂, and in an earlier test by 38 in VN."}, "notes": ["The spectrum is that of independent particles, without local fields or spin–orbit coupling. The free electrons' damping isn't calculated, but taken as 0.1 eV. The transitions between bands are smeared by 0.1 eV, and their lifetimes, which would smooth peaks and dips, are left out.", "A reflectance is a flat surface's at normal incidence, and the colour is that of its mirror reflection in daylight. They and ε are means over polarisations. The film is free-standing and has that mean ε, and the sunlight is AM1.5G. The sphere is far smaller than the wavelength, and a value for a range is a mean over photon energy. The dip is the lowest clear local minimum from 390 to 750 nm, and its place is only rough.", "r²SCAN misplaces the f levels of La, so the transitions from or to them are unreliable.", "The lowest plasmon is taken as the first energy at which ε₁ rises through zero with an ε₂ under 2, or under 5 if that zero is sharp. The strongest peak of energy loss can lie far higher."], "caution": "The crystal's structure or ground state is in some doubt; see the notes after the results.", "values": {"unscreened_plasma_energy_of_free_electrons_eV": 3.39, "least_unscreened_plasma_energy_over_polarisations_eV": 2.92, "polarisation_of_plasmon_and_onset": "across c", "lowest_plasmon_eV": 0.7, "interband_onset_eV": 0.85, "width_of_clear_window_above_plasmon_eV": 0.16, "reflectance_percent": {"450 nm": 45, "550 nm": 44, "633 nm": 40, "650 nm": 40}, "permittivity_at_633_nm": {"ε1": 5.1, "ε2": 12}, "dip_in_reflectance": {"wavelength_nm": 620, "reflectance_percent": 40}, "interband_ε2": {"0.5 eV": 1.6, "0.75 eV": 2.8, "1 eV": 9.5, "1.25 eV": 19, "1.5 eV": 34, "2 eV": 12, "3 eV": 16, "5 eV": 9.8}, "colour_CIELAB": {"L*": 71, "a*": -2, "b*": -2, "C*": 3}, "sunlight_absorbed_by_an_opaque_piece_percent": 53, "daylight_through_a_10_nm_film_percent": 31, "width_of_hyperbolic_range_eV": 0.0, "absorption_of_a_small_sphere_in_water_um2_per_um3": {"400 to 700 nm": 13, "700 to 1350 nm": 4.4}, "mean_interband_ε2_from_800_to_2500_nm": 13}, "structure": {"cell": {"a": 4.512, "c": 4.498}, "sites": [["La", "1a", 0, 0, 0], ["Zn", "1d", "1/3", "2/3", 0.5], ["Sn", "1f", "2/3", "1/3", 0.5]], "relaxed_in": "r²SCAN", "starting_structure": "a guess, made by putting other elements into a structure that a learned potential had relaxed, and scaling its cell"}, "ground_state": {"method": "r²SCAN", "program": "dft", "energy_above_hull_meV_per_atom": 45, "magnetic_order": "none"}, "notes_on_the_results": {"notes": ["The free electrons' plasma energy is 3.39 eV (3.6 across c and 2.9 along c). The plasmon is given for light polarised across c, where the crystal conducts best. With the transitions between bands, the lowest plasmon lies at 0.70 eV, where that polarisation's ε₁ rises through zero and ε₂, with the free electrons' part, is 4.0. With such a loss a zero counts only if its width is under a fifth of its energy, and this one's width is 0.08 eV, which depends on the assumed damping. By axis, the lowest plasmons are: 0.70 eV across c and none under 8 eV (a zero at 0.60 eV is too damped) along c.", "Up to 8 eV, the mean ε₂ of the transitions between bands has local peaks of 34 at 1.5 eV and 16 at 2.9 eV. For light polarised across c, the ε₂ of the transitions between bands first reaches 1 at 0.85 eV. It stays under 1 from the plasmon up to 0.85 eV, which is a clear window of 0.16 eV.", "At 633 nm, depending on the polarisation, it reflects 43% across c and 34% along c, a contrast of 8 points by the unrounded values.", "Between 0.5 and 5 eV, a small sphere of it in water absorbs with its most prominent peak at 0.66 eV, where its cross-section for each volume is 12 μm² per μm³ and ε is −3.4 + 4.6i for the polarisation that absorbs most. By 5 eV that cross-section has risen further, to 52. The sphere's plasmon needs ε₁ near −3.5 and a small ε₂.", "From 3.36 eV to 4.69 eV, ε₁ is negative for one polarisation and positive for another, and that is the widest of several such stretches. But to count as hyperbolic it has to be larger in size than ε₂ in both, and no such range is 0.05 eV wide. Within that stretch it comes nearest at 3.56 eV, where ε is −2.1 + 13i across c and 2.8 + 8.9i along c.", "The remaining notes are on the crystal's structure and ground state.", "The crystal lies 45 meV per atom above another structure of this formula, one from the Materials Project in space group P6_3/mmc."]}, "run_times": {"this_property": ["r²SCAN single point with independent-particle optics (3 atoms, 10×10×10 k-mesh, 54 bands, k·p interpolation between the k-points): 40 s on 4 vCPUs (Intel Xeon)."]}}